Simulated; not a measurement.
{"formula": "IrTe7Br7", "space_group": "P-1", "property": "relaxed structure and formation energy", "method": {"name": "r²SCAN+rVV10", "program": "our DFT code", "known_error": "On crystals of molecules or chains in our tests, it missed measured formation enthalpies by 0.07 eV per atom and volumes by 3% on average. Its competing phases and elements may have used any of our builds. Put on one zero, their energies agreed within 0.13 meV per atom in nine of ten, but about one magnetic run in fifty ended in another state."}, "notes": ["The values with spin–orbit coupling rest on a further run, with no atom moved. All the others leave it out. In our tests on six compounds, our DFT code and VASP differed by 0.01 eV per atom on average in the coupling's effect on the formation energy.", "The hull is built from a list of measured and predicted phases of these elements, in the same method. Most of those were relaxed by a learned potential and then loosely by DFT, which in a few left the potential's cell as it was.", "In our tests the cohesive energies of 22 transition metals missed by 0.4 eV per atom on average, and a compound carries its elements' errors in proportion.", "The cohesive energy is relative to free atoms, and not to free molecules.", "A label such as Te1 counts that element's sites, in the structure's order.", "The formation energy is relative to fcc Ir, trigonal Te and solid Br₂.", "Our list of phases has no other structure of this formula, so none was compared.", "With spin–orbit coupling a gap in r²SCAN+rVV10 is usually too narrow, so it needn't be nearer the real one than the gap without."], "caution": "Some of these results are doubtful; see the notes after them.", "values": {"formation_energy_eV_per_atom": -0.342, "energy_above_hull_meV_per_atom": 4, "cohesive_energy_eV_per_atom": 2.71, "band_gap_eV": 1.36, "gap_is_direct": true, "least_direct_gap_eV": 1.36, "density_g_per_cm3": 5.83, "volume_Å3_per_atom": 31.22, "magnetic_order": "none", "formation_energy_with_spin_orbit_eV_per_atom": -0.33, "band_gap_with_spin_orbit_eV": 1.13, "least_direct_gap_with_spin_orbit_eV": 1.13, "dimensions_of_bonding": 0, "is_polar": false, "nearest_neighbours_Å": {"Te–Br": 2.54, "Ir–Te": 2.64, "Te–Te": 2.8}, "neighbours": {"Ir": "6 Te at 2.64 to 2.71 Å [IrTe₆ octahedron, angles 84 to 93°]", "Te1": "4 Br at 2.63 to 2.91 Å and 1 Ir at 2.68 Å", "Te2 and Te3": "1 Ir at 2.67 to 2.69 Å, 2 Te at 2.80 to 2.84 Å and 1 Br at 3.00 to 3.04 Å", "Te4": "2 Ir at 2.70 and 2.71 Å and 2 Te at 2.95 and 3.07 Å", "Te5": "3 Te (1 at 2.80, 1 at 2.83 and 1 at 3.07 Å)", "Te6": "3 Te (2 at 2.84 and 1 at 2.95 Å) and 1 Br at 3.10 Å", "Te7": "3 Br (1 at 2.54, 1 at 2.72 and 1 at 2.79 Å) and 1 Ir at 2.64 Å", "Br1, Br2, Br3 and Br5": "1 Te at 2.54 to 2.79 Å", "Br4": "2 Te at 2.91 and 3.10 Å (111° apart)", "Br6 and Br7": "2 Te at 2.72 to 3.04 Å (83° apart)"}, "lowest_mixture_of_other_formulas": [{"formula": "IrTe6Br3", "space_group": "R-3c", "share_of_atoms": 0.667, "formation_energy_eV_per_atom": -0.319, "structure_is_from": "the Materials Project"}, {"formula": "TeBr4", "space_group": "C2/c", "share_of_atoms": 0.333, "formation_energy_eV_per_atom": -0.4, "structure_is_from": "the Materials Project"}], "energy_above_that_mixture_meV_per_atom": 4}, "structure": {"cell": {"a": 9.555, "b": 10.178, "c": 11.763, "alpha": 94.17, "beta": 113.55, "gamma": 112.2}, "sites": [["Ir", "2i", 0.083, 0.1511, 0.1615], ["Te", "2i", 0.0693, 0.7567, 0.7247], ["Te", "2i", 0.0676, 0.3473, 0.0245], ["Te", "2i", 0.0768, 0.9451, 0.2933], ["Te", "2i", 0.2174, 0.0497, 0.0328], ["Te", "2i", 0.2336, 0.2924, 0.8903], ["Te", "2i", 0.251, 0.8412, 0.1909], ["Te", "2i", 0.3869, 0.3401, 0.3456], ["Br", "2i", 0.1134, 0.5356, 0.3208], ["Br", "2i", 0.1442, 0.2693, 0.512], ["Br", "2i", 0.2839, 0.0384, 0.7331], ["Br", "2i", 0.3059, 0.7364, 0.965], ["Br", "2i", 0.3968, 0.6877, 0.7147], ["Br", "2i", 0.4276, 0.5569, 0.2135], ["Br", "2i", 0.4465, 0.1474, 0.4842]], "relaxed_in": "r²SCAN+rVV10", "before_relaxation": {"source": "a calculated one from the Materials Project", "space_group": "P-1", "cell": {"a": 9.899, "b": 10.492, "c": 12.07, "alpha": 94.45, "beta": 113.25, "gamma": 112.14}, "sites": [["Ir", "2i", 0.083, 0.1498, 0.1596], ["Te", "2i", 0.0653, 0.7581, 0.7276], ["Te", "2i", 0.0685, 0.3427, 0.0258], ["Te", "2i", 0.0773, 0.9493, 0.2886], ["Te", "2i", 0.2097, 0.0469, 0.0308], ["Te", "2i", 0.2265, 0.2803, 0.8914], ["Te", "2i", 0.242, 0.8413, 0.1856], ["Te", "2i", 0.3801, 0.3342, 0.3397], ["Br", "2i", 0.111, 0.5266, 0.3154], ["Br", "2i", 0.1404, 0.2672, 0.5048], ["Br", "2i", 0.2754, 0.0366, 0.7375], ["Br", "2i", 0.2952, 0.7381, 0.9629], ["Br", "2i", 0.4093, 0.694, 0.7205], ["Br", "2i", 0.4188, 0.5454, 0.2085], ["Br", "2i", 0.4357, 0.1463, 0.4775]]}}, "notes_on_the_results": {"notes": ["DFT reaches this structure both by itself and after a learned potential has taken the relaxation's first steps. No distortion of lower symmetry was looked for, except any that an order of spins or orbitals brings, so the crystal may be unstable against one.", "Through its 4 Br, Te1 shares a corner with 1 Te (Te–Br–Te 111°). Through their 1 Br, Te2, Te3 and Te6 each share a corner with 1 Te (Te–Br–Te 83 to 111°). Through its 3 Br, Te7 shares corners with 2 Te (Te–Br–Te 83°). That count leaves out Ir.", "The strongest bonds, judged by their lengths, form separate Ir₂Te₁₄Br₁₄ groups, and the shortest contact between those is Br–Br at 3.44 Å.", "No moments survive from a start with parallel spins.", "The band gap is direct, at the zone-boundary point k = (0.5, 0, 0). Here k is in the reciprocal axes of the conventional cell.", "Its band edges weren't searched for again with spin–orbit coupling, so its gap with that may be too wide.", "In our tests on crystals of molecules, so narrow a gap in r²SCAN+rVV10 was typically 25 to 40% narrower than HSE06's."]}, "run_times": {"relaxation_and_ground_state": ["The learned potential PET-MAD, first guess at the structure, which DFT may not use (30 atoms): 12 s on 4 vCPUs (AMD EPYC).", "Our DFT code, r²SCAN+rVV10 single point, 3 runs (30 atoms): from 13 s (8 k-points) to 43 s (12 k-points, spin-polarised) on 16 vCPUs (Intel Xeon), summing to 72 s.", "Our DFT code, r²SCAN+rVV10 relaxation, 3 runs (30 atoms): from 25 s (12 k-points, 12 steps) to 51 s (48 k-points, 2 steps) on 16 vCPUs, summing to 2.0 min.", "Our DFT code, r²SCAN+rVV10 single point with band energies, 3 runs (30 atoms, 12 k-points): from 23 s (bands at 30 k-points) to 1.8 min (bands at 73 k-points) on 16 vCPUs (Intel Xeon), summing to 3.0 min.", "Our DFT code, r²SCAN+rVV10+SOC single point with band energies (30 atoms, 8 k-points, bands at 13 k-points): 86 s on 16 vCPUs (Intel Xeon).", "Together these used 2.1 vCPU-hours."]}}